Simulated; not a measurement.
{"formula": "K2ZnTe2", "space_group": "Ibam", "property": "electronic permittivity and Born charges", "method": {"name": "HSE06 perturbation theory, with the ions held, on the structure from r²SCAN+rVV10", "program": "dft", "known_error": "In our tests of HSE06 on 19 crystals without moments, the electronic permittivity was typically 2% from the measured one, and at worst 35% too low."}, "notes": ["Those differ slightly, which adds to the error of any difference between the runs, and can by itself fail a check.", "The indices and the reflectance, at normal incidence, hold well below the gap and above the vibrations, and the polarisability is by Clausius and Mossotti's relation. A single permittivity is a mean over directions, and the single index and the reflectance follow from the mean electronic permittivity. The principal indices are listed lowest first, and the birefringence is their spread.", "Tensors have x along a and y in the plane of a and b, and a Born tensor is that of the atom at its site's listed position, with a row for each direction of the field.", "The structure's stability wasn't tested in HSE06.", "The values leave out spin–orbit coupling.", "The remaining notes are on the crystal's structure and ground state.", "The gap in r²SCAN+rVV10 is typically 20 to 30% too narrow, by our tests.", "With spin–orbit coupling a gap in r²SCAN+rVV10 is usually too narrow, so it needn't be nearer the real one than the gap without."], "caution": "Some of these results are doubtful; see the notes after them.", "structure": {"cell": {"a": 7.217, "b": 13.979, "c": 6.883}, "sites": [["K", "8j", 0.1841, 0.359, 0], ["Zn", "4a", 0, 0, 0.25], ["Te", "8j", 0.1959, 0.1076, 0]], "relaxed_in": "r²SCAN+rVV10", "starting_structure": "a calculated one from the Materials Project"}, "values": {"electronic_permittivity": 4.44, "refractive_index": 2.11, "principal_refractive_indices": [2.031, 2.047, 2.239], "birefringence": 0.208, "reflectance_below_the_gap": 0.127, "electronic_polarisability_Å3_per_formula_unit": 22.2, "electronic_permittivity_tensor": [[4.13, 0, 0], [0, 4.19, 0], [0, 0, 5.01]], "born_charges_e": [{"site": "K", "mean": 1.16, "tensor": [[1.2, 0.23, 0], [0.07, 1.16, 0], [0, 0, 1.12]]}, {"site": "Zn", "mean": 1.77, "tensor": [[1.28, 0, 0], [0, 1.33, 0], [0, 0, 2.7]]}, {"site": "Te", "mean": -2.04, "tensor": [[-1.84, -0.54, 0], [-0.53, -1.82, 0], [0, 0, -2.46]]}]}, "ground_state": {"method": "r²SCAN+rVV10", "program": "dft", "energy_above_hull_meV_per_atom": 0, "magnetic_order": "none"}, "notes_on_the_results": {"notes": ["The field's k-mesh was a little too coarse. So HSE06's response is corrected by two thirds of the change that r²SCAN shows from that mesh to a converged one, since HSE06's electronic permittivity changed by about that share in our tests. Uncorrected, the mean electronic permittivity is 4.37."]}, "run_times": {"this_property": ["HSE06 single point (10 atoms, 16 k-points): 6 s on 16 vCPUs (AMD EPYC).", "HSE06 DFPT permittivity and Born charges with their ground state (10 atoms, 16 k-points): 8.9 min on 16 vCPUs (AMD EPYC).", "r²SCAN DFPT permittivity and Born charges with their ground state (10 atoms, 16 k-points): 3.6 min on 4 vCPUs (Intel Xeon).", "r²SCAN DFPT permittivity and Born charges with their ground state (10 atoms, 48 k-points, further k-points of its own for the field's response): 22 s on 4 vCPUs (Intel Xeon 6975P-C).", "Together these used 2.7 vCPU-hours."]}}